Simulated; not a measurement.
{"formula": "Sc2MnFeSi2C", "space_group": "Cm", "property": "electric field gradients and quadrupole couplings", "method": {"name": "r²SCAN", "program": "dft", "known_error": "In our tests on 74 crystals, none a known magnet or with a U, 83 quadrupole couplings lay typically 10% from the measured ones, but small ones can be far off, and in four salts with nearly degenerate d orbitals Fe's Mössbauer splittings were mostly 1.6 to 3 times too large."}, "notes": ["The gradients are for atoms at rest. Vzz is the tensor's principal value of largest size. A coupling is the size of eQVzz/h, for the isotope's tabulated quadrupole moment Q (Stone, IAEA, INDC(NDS)-0833, 2021). A site's number counts its element's sites in the structure's order.", "The gradients are those of the magnetic state, whose order, uneven filling of the orbitals or slight distortion can give a site a gradient or an asymmetry that the structure's symmetry forbids. Where it makes a site's atoms differ, the largest is given. An NQR line leaves out the hyperfine field of that order, which would split it.", "The remaining notes are on the crystal's structure and ground state.", "r²SCAN puts the magnetic metals Cr, Fe and Co too low in energy beside many of their compounds, so one that has been made can seem unstable, most of all where that element is among its competing phases.", "r²SCAN can give a metal moments that are too large, or that the real one lacks, and can choose the wrong order."], "caution": "Some of these results are doubtful; see the notes after them.", "values": {"sites": {"Sc1": {"Vzz_1e21_V_per_m2": -1.27, "asymmetry": 0.65, "Vzz_axis": "along b", "isotope": "45Sc", "quadrupole_coupling_size_MHz": 6.73, "highest_NQR_line_MHz": 1.38}, "Sc2": {"Vzz_1e21_V_per_m2": 1.36, "asymmetry": 0.91, "Vzz_axis": "at 75° to its shortest bond (to C)", "isotope": "45Sc", "quadrupole_coupling_size_MHz": 7.22, "highest_NQR_line_MHz": 1.41}, "Mn": {"Vzz_1e21_V_per_m2": -4.42, "asymmetry": 0.13, "isotope": "55Mn", "quadrupole_coupling_size_MHz": 35.2, "highest_NQR_line_MHz": 10.5}, "Fe": {"Vzz_1e21_V_per_m2": -4.66, "asymmetry": 0.07}, "Si1": {"Vzz_1e21_V_per_m2": 2.17, "asymmetry": 0.33}, "Si2": {"Vzz_1e21_V_per_m2": 2.07, "asymmetry": 0.39}, "C": {"Vzz_1e21_V_per_m2": -2.43, "asymmetry": 0.56}}}, "structure": {"cell": {"a": 10.338, "b": 3.587, "c": 6.615, "beta": 126.44}, "sites": [["Sc", "2a", 0, 0, 0], ["Sc", "2a", 0.1321, 0, 0.5691], ["Mn", "2a", 0.3628, 0, 0.1994], ["Fe", "2a", 0.7689, 0, 0.3704], ["Si", "2a", 0.4231, 0, 0.6117], ["Si", "2a", 0.7051, 0, 0.9545], ["C", "2a", 0.5659, 0, 0.2854]], "relaxed_in": "r²SCAN", "starting_structure": "a calculated one from the Open Quantum Materials Database"}, "ground_state": {"method": "r²SCAN", "program": "dft", "energy_above_hull_meV_per_atom": 5, "magnetic_order": "antiferromagnetic"}, "notes_on_the_results": {"notes": ["At Mn, Fe, Si1, Si2 and C, a coarser mesh of k-points may change the gradient by up to a quarter, or by 0.04 × 10²¹ V/m² where it is small.", "Where the asymmetry is near 1, Vzz's sign and axis say little."]}, "run_times": {"this_property": ["r²SCAN single point with electric field gradients, 2 runs (14 atoms, spin-polarised): 1.7 min (420 k-points) and 2.1 min (960 k-points) on 16 vCPUs (AMD EPYC)."]}}